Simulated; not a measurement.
{"formula": "FeHfSbO6", "space_group": "P4_2nm", "property": "orbital make-up of the electronic states", "method": {"name": "r²SCAN+U (U = 2.5 eV on Fe), with Löwdin's projections of the states", "program": "our DFT code", "known_error": "In our tests on eleven compounds of Cr to Ni, VASP's U, which acts on other orbitals than our DFT code's, gave the d states 1 to 9 points more of the valence edge, in one made the lowest empty state another band's, and moved the d states' centre up by up to 0.4 eV and the anion's p down by up to 0.6 in the five where those were compared, while another choice of orbitals often changes a share by 10 to 60% of itself."}, "notes": ["Our DFT code projects the states on free atoms' orbitals, made orthogonal by Löwdin's method, and our own script averages over energy, so counts and shares are approximate.", "A shell's centre is the mean energy of the middle 80% of its filled states, over all its element's atoms, and its marks are the means around their 10% and 90% points. Its count includes its share of the bonds, so a formally empty shell has one too.", "What a shell has below the lowest energy that is counted, as in the 2s bands of N, O and F, is left out, so its count can be short.", "Energies are from the valence-band top, and states are counted down to −12 eV, or −17 for Sb 5s. A shell may have gaps between its marks, so its centre is a mean and needn't be a level. Weight in a distant band can pull a mark far out, and the centre too.", "The U lowers the filled states of the shell that it acts on and raises the empty ones, so these figures depend on its size.", "The shares of the highest filled and the lowest empty state are means over any states that are degenerate with them. Those within 0.3 eV can differ, since a flatter band nearby can outweigh that state.", "The rest of the states lies in shells that aren't named, such as most elements' outer s, or in no orbital, as between the atoms. Most metals' empty p shells aren't projected on, so their neighbours' counts and shares take in part of that weight.", "These states are calculated without spin–orbit coupling, which would split Hf 5d and Sb 5p.", "The remaining notes are on the crystal's structure and ground state.", "In our tests on oxides, the gap in r²SCAN with a U missed measured ones by 0.5 eV on average, and was about as often too wide as too narrow.", "r²SCAN+U can choose the wrong magnetic order, or give one to a crystal that really has none."], "structure": {"cell": {"a": 4.722, "c": 9.38}, "sites": [["Fe", "2a", 0, 0, 0], ["Hf", "2a", 0, 0, 0.3309], ["Sb", "2a", 0, 0, 0.6662], ["O", "4c", 0.1892, 0.1892, 0.8293], ["O", "4c", 0.1957, 0.1957, 0.5063], ["O", "4c", 0.2018, 0.2018, 0.1645]], "relaxed_in": "r²SCAN+U (U = 2.5 eV on Fe)", "starting_structure": "a guess, made by putting other elements into another crystal's structure, and relaxing or resizing it with learned potentials"}, "values": {"filled_shells": {"Fe 3d": {"electrons_per_atom": 5.6, "centre_eV": -5.83, "lower_mark_eV": -6.9, "upper_mark_eV": -2.0}, "Hf 5d": {"electrons_per_atom": 1.6, "centre_eV": -3.5, "lower_mark_eV": -6.0, "upper_mark_eV": -1.5}, "Sb 5s": {"electrons_per_atom": 0.7, "centre_eV": -8.17, "lower_mark_eV": -8.5, "upper_mark_eV": -6.0}, "Sb 5p": {"electrons_per_atom": 1.0, "centre_eV": -4.84, "lower_mark_eV": -6.4, "upper_mark_eV": -2.9}, "O 2p": {"electrons_per_atom": 5.1, "centre_eV": -2.59, "lower_mark_eV": -5.7, "upper_mark_eV": -0.7}}, "shares_within_0.3_eV_of_the_valence_band_top_percent": {"O 2p": 96, "Fe 3d": 2, "the rest": 1}, "shares_within_0.3_eV_of_the_conduction_band_bottom_percent": {"Fe 3d": 86, "O 2p": 5, "Sb 5s": 4, "Hf 5d": 3, "Sb 5p": 1, "the rest": 2}, "shares_of_the_highest_filled_state_percent": {"O 2p": 99}, "shares_of_the_lowest_empty_state_percent": {"Fe 3d": 80, "Hf 5d": 7, "Sb 5s": 6, "O 2p": 4, "the rest": 2}}, "ground_state": {"method": "r²SCAN+U", "program": "our DFT code", "energy_above_hull_meV_per_atom": 25, "magnetic_order": "antiferromagnetic"}, "run_times": {"this_property": ["Our DFT code, r²SCAN+U single point with density of states (36 atoms, 54 k-points, 432-point k-mesh for the density of states, spin-polarised): 4.6 min on 16 vCPUs (AMD EPYC)."]}}